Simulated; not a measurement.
{"material": "amorphous Al₀.₇P₀.₃O₁.₃₁N₀.₃₃ on GaN", "family": "amorphous insulators on GaN and silicon carbide", "design": {"channel": "GaN", "host": "Al", "guest": "P", "share": 0.3, "nitrogen": 0.2}, "what": "one cell of amorphous Al₀.₇P₀.₃O₁.₃₁N₀.₃₃", "formula": "Al33N15O62P14", "method": "Quenched from the melt with the learned potential PET-MAD, which also gave the vibrations, and relaxed with its cell in r²SCAN (our DFT code). The gap with vibrations is from one snapshot, so its difference from the gap at rest is noisy. A gap is at Γ. It passes over one filled level for every 20 anions, and up to as many empty ones that are spread over fewer than ten atoms. The optical permittivity is from r²SCAN in VASP.", "check_against_measurements": {"summary": "Barriers for holes were compared with 18 photoemission values from three groups, mostly of simple oxides on GaN. A change of insulator within one group's values was 0.63 eV off, against 1.03 eV for predicting no change, but among the metal oxides alone it was hardly better than predicting no change. Barriers for electrons failed the same check (1.6 eV off, no better than no change), and oxynitrides, the interface's own dipole and the other properties are unchecked.", "properties": {"barrier for holes": {"bar": "missed, with an error in a change of 0.63 eV, where 0.5 was allowed and predicting no change gives 1.03", "least_change_taken_as_resolved": "0.65 eV"}}, "failed": {"barrier for electrons": "an error in a change of 1.63 eV, against a bar of 0.50 and 1.60 for predicting no change"}}, "known_limit": "Against 12 measured cases on GaN and SiC, ten of this method's conduction edges were within about 0.8 eV, as often high as low. MgO's was about 3 eV too low, and that of an oxide of Al and Ti 1.5 eV too high. So a change in the barrier for electrons between insulators was no better than predicting none.", "caveats": ["By our own rule, a cell is partly crystallised if its cations' strongest Bragg peak is over half a perfect crystal's. Glassy ones have 0.15 to 0.4 of it, and some lie between.", "The hybrid's gaps of these glasses can miss those of real films by about 2 eV either way. Silica's is 9.9 eV against a measured 8.9 (Afanas'ev and Stesmans, 2000), and MgO's barriers on GaN are 2.3 eV for holes and 0.1 for electrons, against a measured 1.2 and 2.8 (Supardan and colleagues, 2019)."], "quench_ps": 14.1, "partly_crystallised": false, "density_g_cm3": 2.6, "optical_permittivity_zz": 2.599, "gap_ev": {"r2scan": 4.576, "hse06": 5.531, "dielectric_dependent_pbe0": 7.538, "dielectric_dependent_pbe0_with_vibrations": 7.216}, "cations": {"Al": {"anions_around": 4.273, "median_bond_angstrom": 1.814}, "P": {"anions_around": 4.0, "median_bond_angstrom": 1.554}}, "largest_force_left_ev_angstrom": 0.053, "structure_from_learned_potential": {"lattice_angstrom": [[11.794, 0.0, 0.0], [0.0, 11.794, 0.0], [0.0, 0.0, 11.794]], "sites_fractional": [["O", 0.3385, 0.8455, 0.3964], ["O", 0.1797, 0.4601, 0.5544], ["O", 0.1711, 0.2462, 0.843], ["N", 0.4976, 0.8615, 0.5393], ["Al", 0.8918, 0.3191, 0.4965], ["O", 0.1338, 0.0174, 0.732], ["Al", 0.0754, 0.3651, 0.8372], ["O", 0.7502, 0.7288, 0.209], ["Al", 0.8242, 0.0665, 0.4187], ["O", 0.5518, 0.8498, 0.1032], ["O", 0.5086, 0.7075, 0.2773], ["O", 0.8912, 0.1813, 0.1733], ["Al", 0.751, 0.212, 0.2035], ["N", 0.8398, 0.7297, 0.4812], ["Al", 0.9735, 0.7532, 0.8985], ["O", 0.6785, 0.1417, 0.0947], ["Al", 0.5303, 0.5614, 0.2708], ["Al", 0.1453, 0.932, 0.8749], ["Al", 0.4841, 0.3185, 0.4193], ["Al", 0.2626, 0.8757, 0.2719], ["P", 0.2201, 0.6919, 0.9224], ["O", 0.5839, 0.5637, 0.126], ["P", 0.8926, 0.2333, 0.7352], ["Al", 0.7433, 0.6695, 0.3445], ["O", 0.2541, 0.1393, 0.1095], ["Al", 0.1897, 0.1182, 0.2425], ["P", 0.9957, 0.2554, 0.1582], ["O", 0.7268, 0.1097, 0.3148], ["Al", 0.9862, 0.7763, 0.5386], ["O", 0.9085, 0.1054, 0.7422], ["O", 0.2962, 0.1458, 0.3344], ["Al", 0.3344, 0.0224, 0.0341], ["O", 0.7961, 0.5331, 0.0207], ["N", 0.9993, 0.8962, 0.8696], ["O", 0.3575, 0.9222, 0.1581], ["O", 0.0216, 0.3768, 0.4404], ["Al", 0.904, 0.5743, 0.4662], ["Al", 0.6216, 0.7189, 0.128], ["O", 0.5296, 0.7919, 0.7547], ["O", 0.6534, 0.7759, 0.4191], ["O", 0.0675, 0.8389, 0.4283], ["O", 0.0986, 0.6686, 0.8824], ["P", 0.8018, 0.6543, 0.9735], ["Al", 0.9856, 0.9737, 0.7356], ["N", 0.3046, 0.8198, 0.6802], ["O", 0.6476, 0.5501, 0.3702], ["O", 0.2236, 0.3778, 0.3697], ["N", 0.0199, 0.6176, 0.5565], ["O", 0.3771, 0.1231, 0.745], ["O", 0.1849, 0.6336, 0.6787], ["N", 0.4819, 0.0583, 0.0876], ["Al", 0.2978, 0.4375, 0.2569], ["P", 0.2423, 0.4633, 0.0039], ["O", 0.0456, 0.2315, 0.0408], ["O", 0.9544, 0.016, 0.3722], ["N", 0.4516, 0.4257, 0.2949], ["O", 0.9024, 0.7157, 0.0419], ["O", 0.4202, 0.9419, 0.9008], ["N", 0.2268, 0.0497, 0.9263], ["P", 0.3115, 0.6818, 0.6912], ["N", 0.7008, 0.3667, 0.1754], ["P", 0.1832, 0.6459, 0.1675], ["Al", 0.6684, 0.4513, 0.0402], ["P", 0.0299, 0.9172, 0.328], ["O", 0.6454, 0.3855, 0.9113], ["P", 0.1034, 0.5446, 0.6301], ["O", 0.7651, 0.945, 0.4792], ["N", 0.5292, 0.9567, 0.2965], ["Al", 0.8409, 0.4357, 0.2391], ["O", 0.1216, 0.4397, 0.9572], ["O", 0.2258, 0.8206, 0.9511], ["O", 0.0629, 0.4688, 0.726], ["O", 0.9515, 0.2844, 0.6314], ["N", 0.8725, 0.5768, 0.3091], ["O", 0.8058, 0.1867, 0.5108], ["O", 0.6138, 0.3441, 0.496], ["P", 0.5633, 0.1563, 0.0375], ["O", 0.2503, 0.5779, 0.2552], ["Al", 0.5453, 0.329, 0.2053], ["Al", 0.2323, 0.1171, 0.7841], ["Al", 0.4584, 0.1408, 0.6115], ["Al", 0.6693, 0.2193, 0.5795], ["O", 0.563, 0.2295, 0.688], ["N", 0.3251, 0.6747, 0.8355], ["O", 0.3355, 0.4379, 0.926], ["Al", 0.7117, 0.4322, 0.4333], ["P", 0.4942, 0.9469, 0.1671], ["O", 0.7605, 0.2556, 0.7247], ["Al", 0.6283, 0.2722, 0.8212], ["O", 0.6887, 0.713, 0.9886], ["N", 0.2381, 0.6087, 0.0385], ["Al", 0.1732, 0.1804, 0.9886], ["O", 0.5343, 0.2227, 0.3109], ["O", 0.9521, 0.8808, 0.6297], ["O", 0.5784, 0.115, 0.5084], ["Al", 0.4875, 0.051, 0.824], ["P", 0.563, 0.8653, 0.6532], ["O", 0.0817, 0.2224, 0.2492], ["Al", 0.5011, 0.8215, 0.3835], ["O", 0.8136, 0.3431, 0.3589], ["N", 0.5718, 0.1503, 0.9035], ["P", 0.7435, 0.8215, 0.5055], ["O", 0.3883, 0.6145, 0.62], ["O", 0.961, 0.38, 0.1691], ["O", 0.5589, 0.9903, 0.7027], ["O", 0.9397, 0.2983, 0.8374], ["Al", 0.3455, 0.8939, 0.5442], ["O", 0.8533, 0.6682, 0.855], ["O", 0.0565, 0.6282, 0.1733], ["O", 0.5068, 0.2703, 0.0757], ["Al", 0.9179, 0.7002, 0.1998], ["N", 0.1413, 0.9722, 0.2738], ["O", 0.9596, 0.8383, 0.2498], ["Al", 0.2858, 0.1632, 0.474], ["Al", 0.5825, 0.0886, 0.3592], ["O", 0.3973, 0.2538, 0.5199], ["O", 0.692, 0.8239, 0.6297], ["O", 0.8236, 0.4615, 0.5288], ["P", 0.1461, 0.3612, 0.4697], ["O", 0.3387, 0.0454, 0.5486], ["O", 0.211, 0.7682, 0.1857], ["O", 0.1672, 0.2452, 0.5231], ["O", 0.2499, 0.4016, 0.1205], ["Al", 0.3953, 0.8212, 0.8189]]}, "structure_after_r2scan": {"lattice_angstrom": [[12.11, 0.204, 0.198], [0.204, 11.472, -0.029], [0.198, -0.029, 11.619]], "sites_fractional": [["O", 0.3289, 0.8565, 0.4107], ["O", 0.1711, 0.4693, 0.5555], ["O", 0.1628, 0.2402, 0.837], ["N", 0.4869, 0.8603, 0.5516], ["Al", 0.8902, 0.3214, 0.4982], ["O", 0.142, 0.0295, 0.7017], ["Al", 0.0732, 0.3664, 0.8475], ["O", 0.756, 0.7367, 0.2007], ["Al", 0.8195, 0.0637, 0.4254], ["O", 0.5535, 0.8509, 0.1076], ["O", 0.484, 0.7106, 0.2978], ["O", 0.8852, 0.1699, 0.1679], ["Al", 0.748, 0.2048, 0.2012], ["N", 0.8336, 0.734, 0.4767], ["Al", 0.9942, 0.7526, 0.895], ["O", 0.6643, 0.135, 0.1044], ["Al", 0.532, 0.573, 0.2717], ["Al", 0.1772, 0.9154, 0.8156], ["Al", 0.4888, 0.3306, 0.4214], ["Al", 0.2617, 0.8723, 0.2798], ["P", 0.2352, 0.6741, 0.9281], ["O", 0.5943, 0.5802, 0.1233], ["P", 0.8904, 0.2441, 0.7458], ["Al", 0.7465, 0.6756, 0.3373], ["O", 0.2372, 0.1175, 0.097], ["Al", 0.1838, 0.1157, 0.2396], ["P", 0.987, 0.2426, 0.1479], ["O", 0.7261, 0.1063, 0.3196], ["Al", 0.9723, 0.7821, 0.5392], ["O", 0.9172, 0.1147, 0.7602], ["O", 0.2878, 0.1478, 0.3279], ["Al", 0.3322, 0.0082, 0.0235], ["O", 0.8047, 0.5351, 0.0142], ["N", 0.034, 0.8869, 0.8438], ["O", 0.3587, 0.9159, 0.1639], ["O", 0.0212, 0.3791, 0.4439], ["Al", 0.9009, 0.5761, 0.4647], ["Al", 0.6426, 0.7295, 0.1101], ["O", 0.5169, 0.775, 0.7598], ["O", 0.6497, 0.7834, 0.4142], ["O", 0.0579, 0.8248, 0.4221], ["O", 0.114, 0.6621, 0.9022], ["P", 0.8208, 0.6565, 0.9632], ["Al", 0.9974, 0.9849, 0.7267], ["N", 0.2894, 0.832, 0.7055], ["O", 0.653, 0.556, 0.3612], ["O", 0.2224, 0.3749, 0.3728], ["N", 0.0042, 0.6205, 0.5652], ["O", 0.3863, 0.1289, 0.7491], ["O", 0.169, 0.6536, 0.6746], ["N", 0.4701, 0.0615, 0.0902], ["Al", 0.305, 0.4344, 0.2637], ["P", 0.2481, 0.4413, 0.0105], ["O", 0.0356, 0.2083, 0.029], ["O", 0.9471, 0.0117, 0.3748], ["N", 0.4559, 0.4351, 0.2962], ["O", 0.9131, 0.7176, 0.0358], ["O", 0.4301, 0.936, 0.9082], ["N", 0.2356, 0.0321, 0.9011], ["P", 0.2961, 0.6858, 0.6918], ["N", 0.7028, 0.3677, 0.1743], ["P", 0.1876, 0.6406, 0.171], ["Al", 0.6763, 0.4594, 0.0403], ["P", 0.0276, 0.9137, 0.3259], ["O", 0.6434, 0.3952, 0.914], ["P", 0.0938, 0.554, 0.6361], ["O", 0.75, 0.9507, 0.4944], ["N", 0.5199, 0.962, 0.3026], ["Al", 0.8412, 0.4336, 0.2338], ["O", 0.1274, 0.4268, 0.9731], ["O", 0.2632, 0.8038, 0.95], ["O", 0.0674, 0.4785, 0.7394], ["O", 0.9449, 0.2907, 0.6351], ["N", 0.8758, 0.5778, 0.3032], ["O", 0.8026, 0.1899, 0.5165], ["O", 0.6147, 0.3515, 0.4947], ["P", 0.5554, 0.1565, 0.0419], ["O", 0.2434, 0.5733, 0.2662], ["Al", 0.5506, 0.3334, 0.2056], ["Al", 0.2387, 0.1212, 0.7675], ["Al", 0.4581, 0.1571, 0.6139], ["Al", 0.6665, 0.2238, 0.5796], ["O", 0.5645, 0.241, 0.6916], ["N", 0.3247, 0.6457, 0.8243], ["O", 0.3333, 0.4087, 0.9232], ["Al", 0.7133, 0.4367, 0.431], ["P", 0.4866, 0.949, 0.1726], ["O", 0.7614, 0.2602, 0.7383], ["Al", 0.6276, 0.277, 0.8261], ["O", 0.7111, 0.7252, 0.9712], ["N", 0.2524, 0.5917, 0.0446], ["Al", 0.1606, 0.1522, 0.9732], ["O", 0.5377, 0.2266, 0.3138], ["O", 0.9445, 0.9021, 0.6203], ["O", 0.576, 0.1197, 0.5133], ["Al", 0.4914, 0.0496, 0.8288], ["P", 0.5553, 0.8549, 0.6625], ["O", 0.07, 0.2167, 0.2411], ["Al", 0.4904, 0.826, 0.3943], ["O", 0.8186, 0.3426, 0.3575], ["N", 0.5726, 0.1506, 0.9065], ["P", 0.7325, 0.8215, 0.5057], ["O", 0.3658, 0.6369, 0.5971], ["O", 0.9521, 0.3721, 0.1511], ["O", 0.5681, 0.9783, 0.7148], ["O", 0.9349, 0.317, 0.8442], ["Al", 0.3394, 0.9038, 0.5582], ["O", 0.8806, 0.6654, 0.8459], ["O", 0.0644, 0.6259, 0.1675], ["O", 0.5041, 0.2777, 0.0792], ["Al", 0.9271, 0.6988, 0.195], ["N", 0.1384, 0.9698, 0.2799], ["O", 0.9637, 0.8409, 0.239], ["Al", 0.2896, 0.1727, 0.4696], ["Al", 0.5843, 0.0883, 0.3624], ["O", 0.3959, 0.2669, 0.5174], ["O", 0.6785, 0.804, 0.6298], ["O", 0.8179, 0.4663, 0.5282], ["P", 0.1424, 0.3643, 0.4737], ["O", 0.341, 0.0592, 0.5549], ["O", 0.2148, 0.7658, 0.1857], ["O", 0.1684, 0.2482, 0.532], ["O", 0.2607, 0.3859, 0.1304], ["Al", 0.3907, 0.8072, 0.8399]]}, "run_times": ["r²SCAN and HSE06 on the channel's crystal in our DFT code (4 atoms): 11 s on 16 vCPUs (Intel Xeon).", "melt, quench and vibrations of the glass with PET-MAD, 6 runs (124 atoms): 2,501 to 3,878 s each on 4 vCPUs (AMD EPYC).", "r²SCAN relaxation of the glass in our DFT code, with no result: 490 s on 16 vCPUs (AMD EPYC).", "r²SCAN relaxation of the glass in our DFT code, 5 runs (124 atoms): 137 to 639 s each on 16 vCPUs (AMD EPYC, Intel Xeon).", "levels of the glass in our DFT code, once with HSE06 and twice with dielectric-dependent PBE0, 5 runs (124 atoms): 275 to 409 s each on 16 vCPUs (AMD EPYC, Intel Xeon).", "melt and quench of the insulator on the channel with PET-MAD, 10 runs (308 atoms): 1,383 to 1,779 s each on 16 vCPUs (AMD EPYC, Intel Xeon).", "r²SCAN relaxation of the stack in our DFT code, 10 runs (398 atoms): 393 to 882 s each on 16 vCPUs (AMD EPYC, Intel Xeon)."]}